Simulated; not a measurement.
{"formula": "CaAu2Si2", "space_group": "P4/nmm", "property": "Bader charges", "method": {"name": "r²SCAN, with Bader's analysis of the density", "program": "our DFT code", "known_error": "In our tests on over 100 crystals, our DFT code's and VASP's mean charges of an element differed by 0.01 e in the median, and by about 0.3 e at most, in perchlorates, where our DFT code's match a calculation with all the electrons."}, "notes": ["Sites are numbered by element in the order of the structure's list, and are given only where an element's atoms differ by 0.05 e or more.", "A Bader charge is not an oxidation state: in a salt it's usually smaller, and in an alloy it also counts how the atoms share the space.", "Our own script averages the atoms' charges, and gives any maximum of the density on a bond between two like atoms of a non-metal or metalloid to those atoms.", "Electrons between the atoms, as in an electride, count as an atom's unless the density has a maximum there.", "The values leave out spin–orbit coupling."], "caution": "The crystal's structure or ground state is in some doubt; see the notes after the results.", "values": {"mean_charges_e": {"Ca": 1.45, "Au": -1.17, "Si": 0.44}, "charges_of_unlike_sites_e": {"Au1": -0.9, "Au2": -1.44}, "mean_basin_volumes_Å3": {"Ca": 13.7, "Au": 24.8, "Si": 15.8}}, "structure": {"origin_choice": 2, "cell": {"a": 4.26, "c": 10.46}, "sites": [["Ca", "2c", 0.25, 0.25, 0.2462], ["Au", "2a", 0.75, 0.25, 0], ["Au", "2c", 0.25, 0.25, 0.6324], ["Si", "2b", 0.75, 0.25, 0.5], ["Si", "2c", 0.25, 0.25, 0.865]], "relaxed_in": "r²SCAN", "starting_structure": "a calculated one from the Alexandria database"}, "ground_state": {"method": "r²SCAN", "program": "our DFT code", "energy_above_hull_meV_per_atom": 42, "magnetic_order": "none"}, "notes_on_the_results": {"notes": ["The remaining notes are on the crystal's structure and ground state.", "The crystal lies 42 meV per atom above another structure of this formula, one from the Materials Project in space group I4/mmm."]}, "run_times": {"this_property": ["Our DFT code, r²SCAN single point with Bader charges (10 atoms, 486 k-points): 34 s on 4 vCPUs (Intel Xeon)."]}}